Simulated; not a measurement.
{"formula": "BaY4S6", "space_group": "Cmcm", "property": "orbital make-up of the electronic states", "method": {"name": "r²SCAN, with Löwdin's projections of the states", "program": "our DFT code", "known_error": "In our tests on 61 crystals, our DFT code and VASP agreed within 0.05 eV on a centre and 1 point on a share nine times in ten, but another choice of orbitals often changes a share by 10 to 60% of itself, and typically moves a centre by 0.1 eV, or by 0.3 for an early metal's d and 0.7 for a metal's p."}, "notes": ["Our DFT code projects the states on free atoms' orbitals, made orthogonal by Löwdin's method, and our own script averages over energy, so counts and shares are approximate.", "A shell's centre is the mean energy of the middle 80% of its filled states, over all its element's atoms, and its marks are the means around their 10% and 90% points. Its count includes its share of the bonds, so a formally empty shell has one too.", "Energies are from the Fermi level, and states are counted down to −17 eV. A shell may have gaps between its marks, so its centre is a mean and needn't be a level. Weight in a distant band can pull a mark far out, and the centre too.", "Densities of states are of both spins, and are converged to about 5%, except beside narrow peaks and in dips. Those at the Fermi level are averaged over about 0.1 eV, so beside a steep edge they take in its tail.", "The rest of the states lies in shells that aren't named, such as most elements' outer s, or in no orbital, as between the atoms. Most metals' empty p shells aren't projected on, so their neighbours' counts and shares take in part of that weight.", "The empty d shell of Ba is projected on for the shares, and not for the counts.", "The d shells of Ba and Y are wide enough to take in part of the neighbours' states, so their weight in the filled states and at the Fermi level can be too high.", "These states are calculated without spin–orbit coupling, which would split Ba 5p."], "values": {"filled_shells": {"Ba 5p": {"electrons_per_atom": 6.0, "centre_eV": -14.06, "lower_mark_eV": -14.9, "upper_mark_eV": -12.9}, "Y 4d": {"electrons_per_atom": 2.0, "centre_eV": null, "lower_mark_eV": null, "upper_mark_eV": -0.4}, "S 3p": {"electrons_per_atom": 4.8, "centre_eV": -4.53, "lower_mark_eV": -6.0, "upper_mark_eV": -3.1}}, "states_at_the_fermi_level_per_eV_per_atom": 0.31, "mean_states_per_eV_per_atom_in_ranges_from_the_fermi_level": {"−1.5 to 0 eV": 0.12, "−0.3 to 0 eV": 0.28, "0 to 0.3 eV": 0.35, "0 to 1.5 eV": 0.42}, "shares_at_the_fermi_level_percent": {"Y 4d": 79, "S 3p": 11, "Ba 5d": 3, "the rest": 7}, "states_at_the_fermi_level_per_eV_per_atom_of_its_element": {"Ba 5d": 0.098, "Y 4d": 0.67, "S 3p": 0.064}}, "structure": {"cell": {"a": 3.987, "b": 13.022, "c": 20.404}, "sites": [["Ba", "4c", 0, 0.159, 0.25], ["Y", "8f", 0, 0.0952, 0.627], ["Y", "8f", 0, 0.3627, 0.5398], ["S", "4a", 0, 0, 0], ["S", "4c", 0, 0.8385, 0.25], ["S", "8f", 0, 0.2696, 0.0848], ["S", "8f", 0, 0.4602, 0.656]], "relaxed_in": "r²SCAN", "starting_structure": "a calculated one from the Alexandria database"}, "ground_state": {"method": "r²SCAN", "program": "our DFT code", "energy_above_hull_meV_per_atom": 25, "magnetic_order": "none"}, "notes_on_the_results": {"notes": ["Part of Y 4d lies far down, among the s bands, which pull its lower mark down to −12.5 eV, and can pull its centre too, which comes out at −4.75 eV, so neither is given as a value.", "Within 1.5 eV of the Fermi level the density of states, per eV and atom and averaged over about 0.1 eV, is highest (0.61) at the upper end of that range. Unaveraged, it is under 0.002, as in a gap or a very light band, from about −2.38 to −1.48 eV."]}, "run_times": {"this_property": ["Our DFT code, r²SCAN single point with density of states, 2 runs (22 atoms, 243 k-points, 1,156-point k-mesh for the density of states): 2.0 to 2.1 min each on 16 vCPUs (AMD EPYC).", "Of these, the runs added for the analysis of the shells (methods run: r²SCAN) used 33 vCPU-minutes.", "Of these, the runs added for the analysis of the Fermi level (methods run: r²SCAN) used 34 vCPU-minutes.", "A calculation may also rest on runs that weren't added for it."]}}